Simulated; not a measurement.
{"material": "amorphous SiO₂/largely crystalline HfO₂ with an oxide layer of 75% Tc and 25% Nb", "family": "dipole layers between amorphous silica and largely crystalline hafnia", "design": {"dopant": "Nb", "codopant": "Tc", "share": 75}, "added_cations_1e14_per_cm2": {"Nb": 1.81, "Tc": 5.44}, "method": "Learned potentials made this structure. NEP89 quenched the two films, and PET-MAD relaxed them, and then, with every mass set to 25 u, melted the middle of the stack at 5000 K, held it at 3200 K for 4.5 ps, cooled it to 1400 K in 9 ps and then to 100 K, and relaxed it. r²SCAN at 500 eV (PAW, Γ point, dipole correction) then relaxed it for up to 12 steps, towards 0.12 eV/Å. Atoms tagged 0 stayed where the potentials put them, and those tagged 2 moved as one body. The undoped stacks' and crystalline oxides' values were calculated beforehand in the DFT code, with the same PAW files. A threshold shift is the vacuum step of a blank, which is the same stack with a layer of HfO₂, less this stack's. In trials with Tc alone, no chain of bonds joined the silica to the hafnia in 8 of 11 cells. The shift of such a cell is that of two separate faces with the oxide between them, and not of a bonded gate stack.", "check_against_measurements": "This method missed its check: for six elements, differences between mean shifts were 0.32 V off, where 0.25 was allowed and predicting no change gives 0.44. That supports a large change's direction, and not its size. The other quantities are unchecked. No measured shift was compared for Nb. No measured shift was compared for Tc.", "limits": "There is no silicon channel, gate metal or fixed charge, and the layer was put at the interface by hand. The potentials have no explicit long-range electrostatics. PET-MAD's energies favour large dipoles more than r²SCAN's do, so it probably exaggerates differences between layers. The slab's free faces can set its gap. The melt's height is fixed by an assumed volume for each oxide, which the added thickness mostly repeats.", "note": "This is one small glass. Its step scatters from glass to glass by 0.6 to 1.2 V, depending on the layer, so only the mean of many is a prediction. A state's shares are as the DFT code divides it among the atoms, and another division would give other shares.", "zero_of_the_shifts": "The blank only adds HfO₂ to HfO₂, which should shift nothing, yet its vacuum step lies 0.26 ± 0.05 V from that of the stack with no layer, for an unknown cause. So the zero of these shifts is unsure by about that much, and those from the blank were mostly more negative than the measured ones.", "left_out_of_the_mean_because": "the gap was under 0.2 eV", "r2SCAN": {"vacuum_step_hafnia_less_silica_eV": -2.674, "slab_gap_eV": 0.023, "highest_filled_state_shares": {"Si": 0.03, "O": 0.96, "Hf": 0.0, "Tc": 0.0, "Nb": 0.0}, "lowest_empty_state_shares": {"Si": 0.0, "O": 0.45, "Hf": 0.03, "Tc": 0.52, "Nb": 0.0}, "threshold_shift_V": 2.053, "largest_force_left_eV_per_angstrom": 0.073, "dopants": {"Nb": {"effective_coordination_number": 3.76, "oxygen_bond_angstrom": 1.857, "share_of_its_oxygens_on_Si": 0.38, "share_of_its_oxygens_on_Hf": 0.5}, "Tc": {"effective_coordination_number": 3.89, "oxygen_bond_angstrom": 1.74, "share_of_its_oxygens_on_Si": 0.16, "share_of_its_oxygens_on_Hf": 0.4}}, "Si_O_Si_bridges": 45, "oxygens_on_one_Si": 7, "O_O_bonds": 0}, "structure_from_the_learned_potentials": {"cell_angstrom": [10.5, 10.5, 32.0], "elements": "Si O O Si Si O O O O Si O O O Si O Si O Si O O O O Si O Si Si Si Si O O Si O O O Si Si Si Si O O O O Si O O O Si O O O O O O O O Si O O O O O O O O O Si O Si O Si O Si O O O Hf O O Hf O Hf Hf Hf O O Hf Hf O Hf O O O Hf O Hf O O O O O Hf Hf O O Hf O Hf O O O O O O Hf Hf O O Hf O O O O O Hf O Hf O O O Hf O Hf O O O Hf Hf O O Hf O O O O O O Tc O O Tc O Tc O O O O O O Tc O O O O Nb Tc O O O O O O O O O O Nb O Tc", "tags": "0111101011101010110111000111001100110100100001010011111111011110001000012122112121212112222112111121222122111121111221221211222222122112121121211111111111111111111111111111111111", "positions_angstrom": [[6.169, 8.598, 8.554], [0.313, 0.281, 11.758], [10.076, 3.229, 9.594], [9.292, 10.431, 11.361], [7.811, 5.498, 11.661], [3.147, 6.063, 6.794], [1.641, 7.706, 11.451], [7.966, 6.501, 6.051], [5.354, 8.082, 9.836], [7.798, 6.981, 14.358], [10.117, 3.654, 14.331], [3.481, 0.656, 8.214], [6.369, 4.787, 11.733], [1.668, 5.991, 7.485], [8.174, 6.006, 13.155], [1.436, 3.488, 6.185], [1.992, 9.685, 13.317], [1.629, 0.623, 12.634], [7.749, 8.847, 8.745], [2.054, 4.449, 14.097], [4.956, 1.408, 10.199], [3.925, 8.712, 11.99], [9.06, 3.06, 6.531], [9.16, 4.525, 7.176], [2.323, 1.757, 8.402], [10.261, 4.157, 10.882], [4.827, 4.891, 12.1], [0.907, 7.06, 10.182], [2.502, 4.258, 5.172], [5.231, 5.897, 5.394], [8.742, 7.819, 9.628], [8.784, 4.234, 11.491], [0.892, 1.212, 8.924], [1.892, 6.64, 8.964], [5.01, 7.707, 11.345], [0.985, 3.349, 13.549], [6.396, 6.218, 6.538], [2.514, 8.304, 12.64], [6.425, 4.864, 7.476], [9.197, 1.808, 7.565], [8.531, 6.133, 15.61], [5.918, 7.503, 7.394], [6.14, 3.351, 6.899], [2.119, 2.193, 6.85], [5.834, 2.175, 7.968], [2.853, 2.801, 9.533], [3.899, 4.96, 5.822], [0.883, 4.708, 16.92], [10.445, 3.09, 5.591], [4.702, 3.563, 6.15], [2.594, 7.112, 13.745], [2.814, 1.174, 11.677], [0.262, 5.655, 10.636], [0.791, 3.499, 11.952], [4.321, 6.225, 11.321], [3.692, 2.228, 10.815], [4.095, 3.515, 11.696], [7.1, 3.518, 21.165], [7.493, 2.953, 6.016], [4.481, 5.186, 13.67], [7.969, 6.63, 10.531], [10.353, 8.211, 9.802], [3.634, 8.94, 16.156], [9.209, 6.753, 8.382], [0.376, 6.528, 6.564], [5.028, 0.92, 8.633], [8.611, 8.976, 11.185], [9.854, 1.72, 9.047], [5.696, 10.062, 8.133], [9.309, 6.097, 6.934], [1.32, 4.409, 7.545], [3.078, 5.671, 14.302], [7.367, 10.046, 25.01], [9.023, 2.988, 16.969], [2.113, 2.31, 26.776], [5.617, 3.682, 25.3], [6.142, 5.876, 19.68], [3.694, 8.928, 21.078], [3.869, 6.266, 26.403], [2.101, 8.772, 23.184], [2.117, 3.68, 25.302], [8.014, 3.291, 18.566], [9.116, 8.932, 25.303], [5.567, 1.022, 22.736], [5.62, 5.12, 26.826], [7.226, 2.044, 22.639], [0.486, 7.469, 22.713], [7.365, 7.52, 24.819], [0.369, 6.267, 26.403], [0.364, 7.519, 24.818], [9.117, 7.562, 26.776], [5.548, 8.766, 23.242], [4.813, 7.595, 19.608], [5.619, 10.37, 26.826], [2.059, 4.76, 21.59], [3.901, 3.757, 21.338], [7.967, 6.032, 21.742], [9.136, 3.409, 23.127], [2.114, 7.56, 26.778], [1.247, 2.429, 18.461], [2.116, 8.931, 25.304], [7.369, 6.267, 26.402], [3.862, 7.519, 24.82], [3.943, 6.361, 20.972], [0.367, 1.018, 26.4], [0.367, 10.045, 25.012], [0.384, 1.924, 22.668], [1.91, 4.975, 19.554], [2.366, 0.865, 22.221], [6.974, 4.621, 17.2], [0.363, 2.269, 24.816], [2.242, 6.245, 22.94], [5.299, 9.633, 18.852], [9.219, 4.275, 21.254], [7.174, 7.668, 22.738], [9.117, 10.37, 26.826], [3.86, 2.269, 24.817], [5.599, 4.897, 21.507], [0.369, 4.796, 25.013], [2.118, 10.369, 26.827], [2.135, 3.326, 23.206], [5.614, 2.312, 26.772], [0.116, 5.8, 21.648], [3.876, 7.577, 22.726], [2.12, 5.119, 26.828], [3.867, 1.018, 26.401], [9.114, 2.312, 26.772], [3.867, 4.795, 25.013], [5.615, 7.561, 26.774], [9.117, 3.683, 25.3], [5.594, 6.276, 22.931], [7.368, 1.018, 26.399], [3.866, 10.045, 25.013], [9.003, 0.975, 22.475], [1.249, 7.82, 16.422], [5.616, 8.933, 25.302], [3.983, 2.169, 22.676], [7.362, 2.271, 24.816], [5.623, 3.524, 23.205], [7.939, 6.896, 19.82], [9.118, 5.12, 26.826], [9.129, 8.34, 23.147], [7.368, 4.798, 25.01], [1.04, 8.41, 20.912], [0.299, 0.343, 21.187], [8.387, 0.385, 12.693], [7.017, 9.623, 12.809], [9.07, 2.527, 20.051], [2.861, 7.744, 18.568], [2.057, 9.883, 20.984], [6.494, 8.079, 20.782], [1.861, 3.952, 18.083], [8.776, 5.08, 19.363], [6.307, 6.949, 15.096], [3.441, 3.784, 17.5], [3.976, 1.134, 17.59], [7.348, 0.511, 20.772], [0.587, 3.315, 21.294], [9.005, 0.092, 20.469], [1.4, 1.784, 13.76], [2.246, 10.388, 19.426], [6.502, 1.837, 18.44], [7.702, 7.487, 17.928], [6.601, 6.402, 16.884], [2.856, 7.62, 16.807], [7.312, 3.432, 14.631], [9.255, 0.325, 18.84], [8.956, 8.82, 20.491], [4.993, 7.019, 17.626], [8.973, 0.824, 10.04], [6.048, 10.212, 14.036], [4.4, 1.391, 20.281], [3.27, 6.052, 15.909], [6.282, 7.821, 12.389], [6.187, 10.12, 11.44], [8.656, 4.095, 15.438], [8.143, 8.502, 14.026], [5.072, 0.863, 18.805]]}, "structure_after_r2SCAN": {"cell_angstrom": [10.5, 10.5, 32.0], "elements": "Si O O Si Si O O O O Si O O O Si O Si O Si O O O O Si O Si Si Si Si O O Si O O O Si Si Si Si O O O O Si O O O Si O O O O O O O O Si O O O O O O O O O Si O Si O Si O Si O O O Hf O O Hf O Hf Hf Hf O O Hf Hf O Hf O O O Hf O Hf O O O O O Hf Hf O O Hf O Hf O O O O O O Hf Hf O O Hf O O O O O Hf O Hf O O O Hf O Hf O O O Hf Hf O O Hf O O O O O O Tc O O Tc O Tc O O O O O O Tc O O O O Nb Tc O O O O O O O O O O Nb O Tc", "tags": "0111101011101010110111000111001100110100100001010011111111011110001000012122112121212112222112111121222122111121111221221211222222122112121121211111111111111111111111111111111111", "positions_angstrom": [[6.169, 8.598, 8.554], [0.321, 0.287, 11.769], [10.071, 3.227, 9.608], [9.304, 10.439, 11.365], [7.822, 5.506, 11.702], [3.147, 6.063, 6.794], [1.615, 7.72, 11.464], [7.966, 6.501, 6.051], [5.394, 8.091, 9.868], [7.78, 6.966, 14.402], [10.106, 3.628, 14.422], [3.481, 0.656, 8.214], [6.38, 4.804, 11.798], [1.668, 5.991, 7.485], [8.195, 6.0, 13.204], [1.436, 3.488, 6.185], [1.993, 9.685, 13.33], [1.636, 0.626, 12.651], [7.749, 8.847, 8.745], [2.01, 4.447, 14.125], [4.956, 1.386, 10.206], [3.925, 8.692, 12.011], [9.06, 3.06, 6.531], [9.16, 4.525, 7.176], [2.323, 1.757, 8.402], [10.255, 4.142, 10.9], [4.826, 4.888, 12.11], [0.928, 7.033, 10.195], [2.502, 4.258, 5.172], [5.231, 5.897, 5.394], [8.728, 7.848, 9.669], [8.787, 4.242, 11.519], [0.892, 1.212, 8.924], [1.892, 6.64, 8.964], [5.032, 7.71, 11.372], [0.953, 3.329, 13.589], [6.396, 6.218, 6.538], [2.507, 8.304, 12.652], [6.425, 4.864, 7.476], [9.197, 1.808, 7.565], [8.485, 6.131, 15.692], [5.918, 7.503, 7.394], [6.14, 3.351, 6.899], [2.119, 2.193, 6.85], [5.834, 2.175, 7.968], [2.856, 2.795, 9.539], [3.899, 4.96, 5.822], [0.84, 4.662, 17.039], [10.445, 3.09, 5.591], [4.702, 3.563, 6.15], [2.578, 7.11, 13.763], [2.817, 1.186, 11.701], [0.28, 5.637, 10.655], [0.756, 3.482, 11.995], [4.336, 6.228, 11.335], [3.7, 2.219, 10.818], [4.112, 3.512, 11.689], [6.895, 3.411, 21.364], [7.493, 2.953, 6.016], [4.451, 5.166, 13.681], [7.987, 6.625, 10.55], [10.37, 8.168, 9.741], [3.618, 8.877, 16.268], [9.209, 6.753, 8.382], [0.376, 6.528, 6.564], [5.028, 0.92, 8.633], [8.684, 8.957, 11.157], [9.854, 1.72, 9.047], [5.696, 10.062, 8.133], [9.309, 6.097, 6.934], [1.32, 4.409, 7.545], [3.049, 5.658, 14.301], [7.151, 9.868, 25.18], [8.974, 2.943, 17.094], [1.897, 2.132, 26.946], [5.401, 3.504, 25.471], [5.953, 5.76, 19.846], [3.492, 8.841, 21.241], [3.653, 6.087, 26.573], [1.888, 8.63, 23.336], [1.901, 3.502, 25.473], [7.882, 3.198, 18.63], [8.9, 8.754, 25.473], [5.336, 0.885, 22.898], [5.404, 4.942, 26.997], [7.006, 1.892, 22.788], [0.271, 7.329, 22.89], [7.149, 7.342, 24.989], [0.153, 6.089, 26.573], [0.148, 7.341, 24.989], [8.901, 7.383, 26.946], [5.327, 8.612, 23.405], [4.65, 7.456, 19.703], [5.403, 10.192, 26.996], [1.824, 4.615, 21.766], [3.675, 3.651, 21.512], [7.763, 5.918, 21.904], [8.932, 3.244, 23.285], [1.898, 7.382, 26.948], [1.193, 2.337, 18.528], [1.9, 8.753, 25.475], [7.153, 6.088, 26.572], [3.646, 7.341, 24.99], [3.754, 6.286, 21.113], [0.151, 0.839, 26.571], [0.151, 9.866, 25.183], [0.134, 1.796, 22.831], [1.67, 4.865, 19.735], [2.158, 0.708, 22.385], [6.928, 4.604, 17.296], [0.147, 2.09, 24.987], [2.037, 6.107, 23.098], [5.142, 9.538, 19.004], [8.986, 4.147, 21.402], [6.967, 7.535, 22.89], [8.901, 10.192, 26.997], [3.644, 2.09, 24.987], [5.387, 4.772, 21.651], [0.153, 4.618, 25.184], [1.902, 10.191, 26.997], [1.911, 3.171, 23.372], [5.398, 2.133, 26.942], [-0.105, 5.68, 21.828], [3.677, 7.432, 22.885], [1.904, 4.94, 26.998], [3.651, 0.839, 26.571], [8.898, 2.133, 26.942], [3.651, 4.617, 25.183], [5.399, 7.383, 26.945], [8.901, 3.504, 25.471], [5.383, 6.135, 23.084], [7.152, 0.84, 26.57], [3.65, 9.866, 25.183], [8.776, 0.8, 22.67], [1.218, 7.756, 16.446], [5.4, 8.754, 25.472], [3.777, 2.055, 22.849], [7.146, 2.093, 24.986], [5.392, 3.376, 23.37], [7.755, 6.78, 19.967], [8.902, 4.942, 26.997], [8.926, 8.191, 23.33], [7.152, 4.619, 25.181], [0.816, 8.314, 21.082], [0.077, 0.262, 21.301], [8.411, 0.34, 12.719], [7.017, 9.616, 12.878], [8.844, 2.425, 20.188], [2.759, 7.608, 18.638], [1.873, 9.742, 21.176], [6.298, 7.958, 20.926], [1.771, 3.889, 18.234], [8.585, 4.967, 19.53], [6.279, 6.937, 15.136], [3.398, 3.811, 17.777], [3.819, 1.046, 17.726], [7.117, 0.475, 20.925], [0.361, 3.182, 21.463], [8.779, 0.016, 20.636], [1.392, 1.772, 13.795], [2.084, 10.316, 19.64], [6.358, 1.729, 18.53], [7.598, 7.391, 18.083], [6.542, 6.372, 16.92], [2.815, 7.544, 16.857], [7.318, 3.496, 14.734], [9.02, 0.202, 18.998], [8.727, 8.752, 20.709], [4.922, 6.922, 17.717], [8.974, 0.829, 10.052], [6.073, 10.189, 14.122], [4.264, 1.324, 20.4], [3.249, 6.002, 15.926], [6.287, 7.812, 12.434], [6.186, 10.107, 11.51], [8.674, 4.092, 15.556], [8.146, 8.485, 14.072], [4.926, 0.771, 18.931]]}, "run_times": ["melt and quench of 2 cells with the learned potential PET-MAD, 64 runs (178 atoms): 2,289 to 5,426 s each on 4 vCPUs (AMD EPYC, Intel Xeon).", "r²SCAN relaxation, 127 runs (178 atoms): 216 to 880 s each on 16 vCPUs (AMD EPYC, Intel Xeon).", "HSE06 single point, 4 runs (178 atoms): 954 to 1,669 s each on 16 vCPUs (AMD EPYC, Intel Xeon)."]}